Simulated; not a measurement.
{"material": "amorphous SiO₂/largely crystalline HfO₂ with an oxide layer of 75% Ga and 25% Ti", "family": "dipole layers between amorphous silica and largely crystalline hafnia", "design": {"dopant": "Ga", "codopant": "Ti", "share": 25}, "added_cations_1e14_per_cm2": {"Ga": 5.44, "Ti": 1.81}, "method": "Learned potentials made this structure. NEP89 quenched the two films, and PET-MAD relaxed them, and then, with every mass set to 25 u, melted the middle of the stack at 5000 K, held it at 3200 K for 4.5 ps, cooled it to 1400 K in 9 ps and then to 100 K, and relaxed it. r²SCAN at 500 eV (PAW, Γ point, dipole correction) then relaxed it for up to 12 steps, towards 0.12 eV/Å. Atoms tagged 0 stayed where the potentials put them, and those tagged 2 moved as one body. The undoped stacks' and crystalline oxides' values were calculated beforehand in the DFT code, with the same PAW files. A threshold shift is the vacuum step of a blank, which is the same stack with a layer of HfO₂, less this stack's.", "check_against_measurements": "This method missed its check: for six elements, differences between mean shifts were 0.32 V off, where 0.25 was allowed and predicting no change gives 0.44. That supports a large change's direction, and not its size. The other quantities are unchecked. No measured shift was compared for Ga. Measured with Ti alone, in other stacks: about +0.25 V for 1 nm of its oxide (Maeng et al., Applied Physics Letters 96, 082905, 2010).", "limits": "There is no silicon channel, gate metal or fixed charge, and the layer was put at the interface by hand. The potentials have no explicit long-range electrostatics. PET-MAD's energies favour large dipoles more than r²SCAN's do, so it probably exaggerates differences between layers. The slab's free faces can set its gap. The melt's height is fixed by an assumed volume for each oxide, which the added thickness mostly repeats.", "note": "This is one small glass. Its step scatters from glass to glass by 0.6 to 1.2 V, depending on the layer, so only the mean of many is a prediction. A state's shares are as the DFT code divides it among the atoms, and another division would give other shares.", "zero_of_the_shifts": "The blank only adds HfO₂ to HfO₂, which should shift nothing, yet its vacuum step lies 0.26 ± 0.05 V from that of the stack with no layer, for an unknown cause. So the zero of these shifts is unsure by about that much, and those from the blank were mostly more negative than the measured ones.", "threshold_shift_of_all_cells_V": {"mean": 0.077, "standard_error": 0.066, "cells": 128, "mean_from_the_stack_with_no_layer": 0.342}, "r2SCAN": {"vacuum_step_hafnia_less_silica_eV": -1.933, "slab_gap_eV": 3.326, "highest_filled_state_shares": {"O": 0.93, "Si": 0.0, "Hf": 0.01, "Ti": 0.01, "Ga": 0.05}, "lowest_empty_state_shares": {"O": 0.21, "Si": 0.0, "Hf": 0.04, "Ti": 0.74, "Ga": 0.01}, "threshold_shift_V": 0.762, "largest_force_left_eV_per_angstrom": 0.116, "dopants": {"Ga": {"effective_coordination_number": 3.97, "oxygen_bond_angstrom": 1.849, "share_of_its_oxygens_on_Si": 0.4, "share_of_its_oxygens_on_Hf": 0.5}, "Ti": {"effective_coordination_number": 4.25, "oxygen_bond_angstrom": 1.87, "share_of_its_oxygens_on_Si": 0.0, "share_of_its_oxygens_on_Hf": 0.89}}, "Si_O_Si_bridges": 44, "oxygens_on_one_Si": 8, "O_O_bonds": 0}, "structure_from_the_learned_potentials": {"cell_angstrom": [10.5, 10.5, 29.0], "elements": "O O O O O Si Si O O O O O O O Si O O Si O O O Si Si Si Si O O Si O O O Si O Si O O O O O O O Si O O O Si O Si O O Si Si O O Si O Si O O Si Si O O O Si O Si O O Si O Si Hf Hf Hf Hf Hf O O O O Hf O O Hf O Hf Hf Hf O O O O Hf O Hf O O O O O O O O O O O O O O O Hf Hf O Hf O Hf O O O Hf O Hf O O O O Hf O Hf O Hf Hf Hf O O O O O O O O O Hf O O Ti O Ti O Ga O Ga O Ga O O Ga O O Ga O Ga O O", "tags": "111011110011111000011110100010110000011011011000010000010010110001100001212121212122212122111222111222212211211212212212111122111111212212212211111111111111111111111", "positions_angstrom": [[3.754, 8.774, 13.636], [2.174, 8.61, 10.978], [2.303, 4.8, 10.279], [6.349, 4.383, 5.97], [7.009, 8.889, 9.596], [4.61, 10.138, 13.501], [3.018, 5.446, 11.626], [1.937, 6.42, 12.424], [3.03, 7.819, 6.322], [0.044, 4.913, 8.701], [10.22, 0.206, 10.26], [5.421, 5.036, 14.757], [8.509, 9.423, 12.009], [4.218, 6.539, 11.195], [3.367, 1.153, 11.129], [4.617, 9.996, 6.491], [5.6, 1.878, 5.976], [1.66, 4.864, 8.757], [2.139, 3.711, 7.725], [0.139, 2.927, 12.326], [8.826, 3.46, 16.14], [6.584, 3.472, 11.711], [2.49, 9.286, 9.582], [7.954, 4.515, 6.234], [5.839, 6.335, 10.957], [3.749, 8.804, 8.671], [10.024, 2.492, 7.656], [2.183, 3.877, 6.104], [6.598, 2.837, 10.194], [4.959, 3.397, 8.05], [2.639, 5.974, 15.29], [9.228, 2.916, 11.612], [3.728, 3.622, 5.674], [8.817, 10.15, 6.37], [9.662, 0.844, 5.639], [1.021, 2.878, 5.508], [1.15, 9.013, 8.669], [4.345, 0.192, 11.968], [6.237, 6.397, 9.382], [2.187, 6.271, 8.162], [8.112, 3.899, 12.169], [1.001, 1.76, 13.075], [5.723, 0.973, 8.449], [9.432, 8.29, 9.999], [2.651, 0.371, 9.901], [6.803, 7.678, 8.521], [1.872, 5.429, 5.695], [10.202, 9.527, 9.153], [5.679, 7.827, 7.352], [0.26, 0.292, 12.797], [5.149, 3.364, 6.422], [10.038, 2.383, 6.028], [9.385, 9.998, 7.872], [8.171, 4.303, 7.85], [5.798, 0.552, 6.867], [4.156, 2.312, 10.322], [9.48, 3.697, 8.598], [8.848, 3.365, 5.488], [8.549, 1.396, 11.833], [4.233, 8.568, 7.157], [8.0, 8.412, 10.83], [9.347, 3.083, 10.041], [7.244, 10.468, 6.487], [8.555, 5.945, 5.718], [9.135, 7.288, 6.437], [5.887, 4.888, 11.632], [5.362, 2.363, 9.241], [8.223, 7.359, 7.796], [0.26, 7.228, 6.615], [1.817, 6.752, 6.65], [8.934, 8.699, 5.636], [9.574, 0.106, 11.734], [1.041, 1.324, 23.076], [5.095, 4.893, 19.273], [3.635, 3.074, 21.991], [10.173, 8.393, 19.398], [8.884, 6.574, 21.967], [1.184, 3.114, 19.516], [2.519, 4.823, 21.695], [4.111, 6.538, 19.968], [7.764, 4.825, 21.683], [2.582, 3.16, 17.92], [5.006, 3.078, 23.464], [7.448, 10.068, 23.501], [6.3, 1.322, 23.087], [1.493, 1.358, 17.695], [3.636, 6.576, 21.988], [8.04, 3.098, 18.208], [8.882, 10.074, 21.966], [2.192, 3.072, 23.512], [9.233, 1.497, 17.784], [1.193, 4.605, 17.44], [1.144, 6.749, 19.032], [6.301, 4.824, 23.084], [10.25, 3.074, 23.442], [1.045, 4.821, 23.078], [3.736, 8.229, 17.924], [1.766, 8.794, 16.677], [3.417, 3.197, 15.907], [5.045, 1.33, 21.505], [5.046, 8.324, 21.504], [7.449, 6.574, 23.498], [2.191, 6.574, 23.504], [3.746, 10.134, 19.823], [7.765, 8.323, 21.68], [10.292, 1.327, 21.486], [3.893, 3.148, 19.637], [9.173, 3.031, 19.861], [10.293, 8.328, 21.488], [8.995, 8.086, 17.798], [8.402, 1.383, 14.469], [6.302, 8.321, 23.082], [6.891, 4.428, 15.758], [7.449, 3.075, 23.5], [1.044, 8.325, 23.075], [3.668, 5.088, 17.881], [3.634, 10.077, 21.987], [5.005, 10.077, 23.459], [8.113, 6.08, 16.154], [2.19, 10.075, 23.508], [2.664, 10.095, 18.004], [9.138, 6.589, 19.875], [5.265, 1.177, 19.408], [6.224, 10.021, 19.101], [10.251, 6.575, 23.442], [5.005, 6.576, 23.464], [4.098, 1.19, 17.669], [5.117, 8.335, 19.384], [6.606, 4.721, 17.755], [2.303, 6.586, 17.278], [1.12, 9.879, 19.234], [0.204, 4.924, 19.409], [8.882, 3.075, 21.968], [0.032, 1.268, 19.33], [2.517, 1.326, 21.692], [10.293, 4.822, 21.49], [9.227, 10.132, 19.897], [2.52, 8.328, 21.694], [5.043, 4.829, 21.505], [10.4, 4.939, 14.4], [10.249, 10.08, 23.441], [7.764, 1.323, 21.689], [6.464, 6.925, 18.892], [9.782, 1.529, 15.728], [2.377, 1.74, 12.262], [4.158, 0.619, 14.722], [0.275, 8.514, 15.697], [6.45, 2.776, 19.361], [8.063, 6.556, 18.017], [0.887, 8.071, 13.991], [9.906, 5.084, 16.142], [7.066, 7.283, 11.584], [3.688, 4.564, 14.608], [6.06, 2.462, 12.845], [1.164, 6.132, 14.114], [6.338, 2.525, 16.291], [0.93, 1.959, 14.658], [4.688, 1.83, 15.921], [0.341, 6.758, 16.371], [9.921, 10.033, 15.84], [7.102, 1.038, 13.328], [3.338, 4.382, 12.798], [2.322, 8.26, 12.704], [9.189, 4.909, 18.11], [6.223, 10.004, 13.559]]}, "structure_after_r2SCAN": {"cell_angstrom": [10.5, 10.5, 29.0], "elements": "O O O O O Si Si O O O O O O O Si O O Si O O O Si Si Si Si O O Si O O O Si O Si O O O O O O O Si O O O Si O Si O O Si Si O O Si O Si O O Si Si O O O Si O Si O O Si O Si Hf Hf Hf Hf Hf O O O O Hf O O Hf O Hf Hf Hf O O O O Hf O Hf O O O O O O O O O O O O O O O Hf Hf O Hf O Hf O O O Hf O Hf O O O O Hf O Hf O Hf Hf Hf O O O O O O O O O Hf O O Ti O Ti O Ga O Ga O Ga O O Ga O O Ga O Ga O O", "tags": "111011110011111000011110100010110000011011011000010000010010110001100001212121212122212122111222111222212211211212212212111122111111212212212211111111111111111111111", "positions_angstrom": [[3.897, 8.664, 13.543], [2.163, 8.687, 10.979], [2.325, 4.782, 10.254], [6.349, 4.383, 5.97], [7.009, 8.886, 9.603], [4.661, 10.077, 13.426], [3.064, 5.448, 11.566], [2.002, 6.429, 12.362], [3.03, 7.819, 6.322], [0.044, 4.913, 8.701], [10.236, 0.209, 10.248], [5.586, 5.113, 14.612], [8.537, 9.422, 11.998], [4.259, 6.539, 11.137], [3.425, 1.128, 11.073], [4.617, 9.996, 6.491], [5.6, 1.878, 5.976], [1.66, 4.864, 8.757], [2.139, 3.711, 7.725], [0.19, 2.896, 12.254], [8.962, 3.459, 15.967], [6.611, 3.464, 11.69], [2.492, 9.308, 9.56], [7.954, 4.515, 6.234], [5.88, 6.332, 10.939], [3.749, 8.804, 8.671], [10.024, 2.492, 7.656], [2.183, 3.877, 6.104], [6.641, 2.847, 10.167], [4.959, 3.397, 8.05], [2.867, 6.0, 15.153], [9.25, 2.905, 11.603], [3.728, 3.622, 5.674], [8.817, 10.15, 6.37], [9.662, 0.844, 5.639], [1.021, 2.878, 5.508], [1.15, 9.013, 8.669], [4.384, 0.128, 11.893], [6.275, 6.382, 9.368], [2.187, 6.271, 8.162], [8.135, 3.864, 12.208], [1.079, 1.754, 12.997], [5.723, 0.973, 8.449], [9.445, 8.282, 9.99], [2.683, 0.398, 9.832], [6.803, 7.678, 8.521], [1.872, 5.429, 5.695], [10.202, 9.527, 9.153], [5.679, 7.827, 7.352], [0.308, 0.296, 12.768], [5.149, 3.364, 6.422], [10.038, 2.383, 6.028], [9.385, 9.998, 7.872], [8.171, 4.303, 7.85], [5.798, 0.552, 6.867], [4.213, 2.315, 10.324], [9.48, 3.697, 8.598], [8.848, 3.365, 5.488], [8.571, 1.389, 11.802], [4.233, 8.568, 7.157], [8.022, 8.411, 10.822], [9.329, 3.103, 10.041], [7.244, 10.468, 6.487], [8.555, 5.945, 5.718], [9.135, 7.288, 6.437], [5.944, 4.89, 11.611], [5.396, 2.371, 9.228], [8.223, 7.359, 7.796], [0.26, 7.228, 6.615], [1.817, 6.752, 6.65], [8.934, 8.699, 5.636], [9.603, 0.105, 11.725], [1.424, 1.377, 22.892], [5.422, 4.979, 19.088], [4.018, 3.128, 21.807], [10.565, 8.43, 19.215], [9.266, 6.627, 21.784], [1.555, 3.113, 19.398], [2.902, 4.876, 21.511], [4.432, 6.608, 19.776], [8.147, 4.878, 21.499], [2.943, 3.173, 17.81], [5.389, 3.132, 23.28], [7.831, 10.122, 23.317], [6.683, 1.376, 22.903], [1.853, 1.374, 17.568], [4.019, 6.629, 21.804], [8.409, 3.162, 18.081], [9.264, 10.127, 21.783], [2.575, 3.125, 23.328], [9.591, 1.574, 17.654], [1.636, 4.665, 17.446], [1.473, 6.81, 18.903], [6.684, 4.877, 22.9], [10.633, 3.127, 23.259], [1.428, 4.875, 22.894], [4.084, 8.28, 17.7], [1.898, 8.726, 16.696], [3.582, 3.217, 15.754], [5.428, 1.384, 21.322], [5.429, 8.378, 21.32], [7.832, 6.628, 23.315], [2.574, 6.628, 23.32], [4.103, 10.144, 19.639], [8.148, 8.377, 21.496], [10.676, 1.381, 21.302], [4.297, 3.198, 19.461], [9.569, 3.188, 19.692], [10.676, 8.381, 21.304], [9.445, 8.102, 17.531], [8.524, 1.294, 14.382], [6.685, 8.375, 22.899], [7.006, 4.403, 15.609], [7.832, 3.128, 23.317], [1.427, 8.378, 22.891], [4.074, 5.146, 17.669], [4.017, 10.13, 21.803], [5.388, 10.13, 23.275], [8.275, 6.117, 15.994], [2.573, 10.128, 23.324], [2.992, 10.097, 17.825], [9.452, 6.652, 19.671], [5.62, 1.169, 19.205], [6.581, 10.019, 18.9], [10.634, 6.628, 23.258], [5.388, 6.629, 23.28], [4.425, 1.194, 17.494], [5.445, 8.38, 19.179], [6.896, 4.65, 17.628], [2.601, 6.584, 17.134], [1.5, 9.927, 19.128], [0.542, 4.936, 19.222], [9.265, 3.128, 21.784], [0.426, 1.289, 19.164], [2.9, 1.38, 21.509], [10.676, 4.876, 21.306], [9.595, 10.164, 19.703], [2.903, 8.381, 21.51], [5.426, 4.882, 21.321], [10.542, 4.937, 14.18], [10.632, 10.133, 23.257], [8.147, 1.377, 21.505], [6.792, 6.945, 18.681], [9.931, 1.517, 15.59], [2.453, 1.725, 12.206], [4.104, 0.516, 14.643], [0.385, 8.476, 15.727], [6.894, 2.647, 19.191], [8.405, 6.624, 17.824], [1.02, 8.101, 14.004], [9.949, 5.13, 15.862], [7.101, 7.276, 11.574], [3.872, 4.582, 14.47], [6.067, 2.442, 12.805], [1.311, 6.166, 14.094], [6.426, 2.524, 15.908], [1.071, 1.99, 14.576], [4.786, 1.803, 15.677], [0.604, 6.616, 16.185], [10.146, 10.06, 15.781], [7.145, 1.055, 13.312], [3.424, 4.366, 12.704], [2.402, 8.252, 12.664], [9.544, 4.979, 17.863], [6.27, 10.023, 13.549]]}, "run_times": ["melt and quench of 2 cells with the learned potential PET-MAD, 64 runs (165 atoms): 2,139 to 5,651 s each on 4 vCPUs (AMD EPYC, Intel Xeon).", "r²SCAN relaxation, 128 runs (165 atoms): 107 to 778 s each on 16 vCPUs (AMD EPYC, Intel Xeon).", "HSE06 single point, 4 runs (165 atoms): 545 to 797 s each on 16 vCPUs (AMD EPYC)."]}